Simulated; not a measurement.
{"formula": "CsSrHoCl6", "space_group": "P312", "property": "effective masses", "method": {"name": "r²SCAN+rVV10 without spin–orbit coupling or phonons, as the bare bands' conductivity masses, averaged over each edge's carriers at 300 K", "program": "Our DFT code and BoltzTraP2 26.3.1"}, "notes": ["A carrier's mass is the harmonic mean over directions.", "The distance to the next band is the least at one k-point, among the states within 0.1 eV of the edge.", "Real 4f levels, which are left out, can lie within the gap, and then take the place of a band edge.", "Coordinates of k are in the reciprocal axes of the conventional cell.", "The remaining notes are on the crystal's structure and ground state.", "Ho is calculated as trivalent, with its 4f electrons held in the core, so their moment and levels are left out. Its PAW file is pslibrary's, regenerated with an added f projector that was set by agreement with VASP.", "The gap in r²SCAN+rVV10 is usually too narrow, but the 4f levels that are left out, above all Pr's and Tb's, can really lie inside a wide gap, and make the real one narrower still."], "caution": "Some of these results are doubtful; see the notes after them.", "structure": {"cell": {"a": 7.308, "c": 7.082}, "sites": [["Cs", "1a", 0, 0, 0], ["Sr", "1d", "1/3", "2/3", 0.5], ["Ho", "1f", "2/3", "1/3", 0.5], ["Cl", "6l", 0.3931, 0.0258, 0.7163]], "relaxed_in": "r²SCAN+rVV10", "starting_structure": "a calculated one from the Alexandria database"}, "values": {"electron_mass_mₑ": 4.0, "electron_masses_by_direction_mₑ": {"in the ab plane": 3.5, "along c": 5.3}, "electron_density_of_states_mass_mₑ": 8.0, "effective_density_of_conduction_states_at_300_K_per_cm3": 5.6e+20, "conduction_bottom_at": "near k = (0.33, 0.33, 0.42)", "distance_to_the_next_conduction_band_eV": 0.01, "hole_mass_mₑ": 12, "hole_masses_by_direction_mₑ": {"in the ab plane": 15, "along c": 8.8}, "hole_density_of_states_mass_mₑ": 11, "effective_density_of_valence_states_at_300_K_per_cm3": 9.5e+20, "valence_top_at": "near k = (0.33, 0.33, 0.12)", "distance_to_the_next_valence_band_eV": 0.0}, "ground_state": {"method": "r²SCAN+rVV10", "program": "our DFT code", "energy_above_hull_meV_per_atom": 63, "magnetic_order_without_4f_moments": "none"}, "notes_on_the_results": {"notes": ["HSE06 puts the conduction bottom at Γ, so the electrons' masses may differ from these.", "HSE06 puts the valence top at Γ, so the holes' masses may differ from these."], "on_the_method": {"known_error": "We have no test on bands as narrow as its electrons' and holes', whose masses depend strongly on the functional, and whose real carriers often hop as small polarons."}}, "run_times": {"this_property": ["Our DFT code, r²SCAN+rVV10 single point with band energies, 2 runs (9 atoms, 4×4×4 k-mesh): 13 s (bands at 1 k-point) and 25 s (bands at 33 k-points) on 4 vCPUs (Intel Xeon).", "Our DFT code, r²SCAN+rVV10 single point with band energies, 4 runs (9 atoms, 4×4×4 k-mesh): from 9 s (bands at 160 k-points) to 45 s (bands at 320 k-points) on 16 vCPUs, summing to 95 s.", "BoltzTraP2, band interpolation and Boltzmann transport (9 atoms, 13 bands, 232 irreducible k-points): 7 s on 4 vCPUs (AMD EPYC).", "Together these used 28 vCPU-minutes."]}}